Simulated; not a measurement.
{"formula": "KC4O2F2", "space_group": "P2/c", "property": "spin–orbit splittings at the band edges", "method": {"name": "r²SCAN with spin–orbit coupling", "program": "dft", "known_error": "In our tests on 11 semiconductors with no atom heavier than tellurium, r²SCAN's split-off energies were typically 5% under the measured ones (in Carrier and Wei, arXiv:cond-mat/0403409), while its gaps are usually too narrow, and its spin splittings have had only one test against measurement (Sakano et al., arXiv:1205.3005)."}, "notes": ["The bands, and so the gap, were made self-consistent with spin–orbit coupling, with no atom moved.", "The crystal has an inversion, which with time reversal keeps every level twofold, so no band's spins are split.", "Coordinates of k are in the reciprocal axes of the conventional cell.", "The remaining notes are on the crystal's structure and ground state.", "The gap in r²SCAN is typically 20 to 30% too narrow, by our tests."], "structure": {"cell": {"a": 7.166, "b": 10.831, "c": 7.077, "beta": 111.64}, "sites": [["K", "4g", 0.2372, 0.1129, 0.0284], ["C", "4g", 0.3039, 0.175, 0.5708], ["C", "4g", 0.3144, 0.4058, 0.5967], ["C", "4g", 0.4058, 0.4826, 0.1734], ["C", "4g", 0.4061, 0.2942, 0.6706], ["O", "4g", 0.1663, 0.1339, 0.6226], ["O", "4g", 0.368, 0.1274, 0.445], ["F", "4g", 0.1358, 0.4085, 0.4434], ["F", "4g", 0.3157, 0.3757, 0.0985]], "relaxed_in": "r²SCAN", "starting_structure": "a calculated one from the Materials Cloud three-dimensional crystals database, as copied in the data set Massive Atomic Diversity"}, "values": {"r²SCAN_gap_without_the_coupling_eV": 4.29, "r²SCAN_gap_with_the_coupling_eV": 4.29, "valence_top_at": "Γ", "conduction_bottom_at": "zone-boundary point k = (0, 0.5, 0)", "valence_spin_splitting_meV": 0, "valence_spin_splitting_coefficient_α_eV_Å": 0, "conduction_spin_splitting_meV": 0, "conduction_spin_splitting_coefficient_α_eV_Å": 0}, "ground_state": {"method": "r²SCAN", "program": "dft", "energy_above_hull_meV_per_atom": 255, "magnetic_order": "none"}, "notes_on_the_results": {"notes": ["Without the coupling, neither edge is a threefold level that lies clear of the other bands, so no split-off energy is given."]}, "run_times": {"this_property": ["r²SCAN+SOC single point with band energies (36 atoms, 24 k-points, with a search for the band edges over many further k-points): 24 s on 16 vCPUs (AMD EPYC)."]}}